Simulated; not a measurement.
{"formula": "LuIr", "space_group": "Pm-3m", "property": "relaxed structure and ground state", "method": {"name": "r²SCANh", "program": "dft", "in_general": "The crystal is relaxed with density functional theory in a plane-wave PAW code, using r²SCANh, a hybrid of r²SCAN with a tenth of exact exchange, with spin. DFT starts from a learned potential's guess (PET-MAD or PET-OMat) where that lies near the starting structure, and from the starting structure too where the guess goes far. A few collinear magnetic orders are tried wherever a moment survives, and the relaxation keeps the starting symmetry unless such an order lowers it. All this is at 0 K, for perfectly ordered crystals, without zero-point energy, spin–orbit coupling, a Hubbard U or long-range dispersion forces. Here r²SCAN relaxes each crystal first and searches its magnetic orders. r²SCANh then relaxes it again on a coarser k-mesh, and its energy is corrected to the usual mesh by the change that r²SCAN shows between the two. That leaves an error of about 2 meV per atom in an insulator, and up to 20 in a metal. Where both functionals give a crystal no moments and a gap of over 0.15 eV, and r²SCAN shows that the coarser mesh displaces its structure, that is corrected in the same way."}, "notes": ["r²SCANh began from r²SCAN's result, and ran on a coarser k-mesh. Its energy is corrected to the usual mesh by the change that r²SCAN shows between the two, which in a metal leaves it uncertain by 5 to 20 meV per atom."], "structure": {"cell": {"a": 3.335}, "sites": [["Lu", "1a", 0, 0, 0], ["Ir", "1b", 0.5, 0.5, 0.5]], "relaxed_in": "r²SCANh", "starting_structure": "a measured one from the Crystallography Open Database", "before_relaxation": {"space_group": "Pm-3m", "cell": {"a": 3.332}, "sites": [["Lu", "1a", 0, 0, 0], ["Ir", "1b", 0.5, 0.5, 0.5]]}}, "values": {"volume_Å3_per_atom": 18.55, "density_g_per_cm3": 16.43, "formation_energy_eV_per_atom": -1.061, "band_gap_eV": 0.0, "magnetic_order": "ferromagnetic", "net_spin_moment_μB_per_formula_unit": 0.11, "largest_atomic_spin_moment_μB": 0.22}, "measured": ["Measured at an unlisted temperature: a = 3.332 Å (Dwight et al., Acta Crystallographica 18, 835, 1965; COD 2310895). The relaxed volume is 0.3% larger."], "notes_on_the_results": {"notes": ["Relaxed LuIr: space group Pm-3m, 2 atoms in the primitive cell, 18.55 Å³ per atom, 16.43 g/cm³", "Neighbours: Lu has 8 Ir at 2.89 Å and 6 Lu at 3.34 Å. Ir has 8 Lu at 2.89 Å and 6 Ir at 3.34 Å.", "Formation energy: −1.061 eV per atom, from hcp Lu (space group P6_3/mmc, ferromagnetic in the lowest state that our search found in r²SCANh, unlike the real metal) and fcc Ir (space group Fm-3m).", "Magnetism: ferromagnetic, with a net moment of 0.11 μB per formula unit (μ₀M = 0.034 T). The moments within atomic spheres, whose radii are about 0.4 of each atom's shortest bond and so grow with it, are Lu −0.04, Ir 0.22 μB. This order is the lowest that a search in r²SCAN found from two collinear starts.", "r²SCAN had relaxed the crystal to 18.55 Å³ per atom.", "Band gap (r²SCANh): none, so it is a metal."]}, "run_times": {"this_calculation": ["r²SCAN single point, 7 runs (2 atoms): from 1 s (1,458 k-points, light settings) to 22 s (5,488 k-points, spin-polarised) on 4 vCPUs, summing to 73 s.", "r²SCAN relaxation, 5 runs (2 atoms, 4 steps): from 22 s (5,488 k-points) to 2.9 min (5,488 k-points, spin-polarised) on 4 vCPUs, summing to 5.2 min.", "r²SCANh single point, 3 runs (2 atoms, 1,372 k-points, spin-polarised): 57 s to 1.9 min each on 16 vCPUs, summing to 4.1 min.", "r²SCANh relaxation (2 atoms, 1,372 k-points, spin-polarised, 2 steps): 1.8 min on 16 vCPUs (AMD EPYC).", "Together these used 2.0 vCPU-hours."]}}